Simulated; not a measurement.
{"material": "amorphous Al₂O₃ on GaSb", "family": "amorphous insulators on silicon, germanium and other cubic channels", "design": {"channel": "GaSb", "host": "Al", "guest": "Al", "share": 0.2, "nitrogen": 0}, "what": "one periodic stack of amorphous Al₂O₃ and GaSb(001), with two interfaces", "formula": "Al74Ga48O123Sb40", "method": "A stack is periodic, with two abrupt interfaces on GaSb(001), and has no native oxide, interlayer, hydrogen or fixed charge. Both of the channel's faces end in Ga. The insulator has just enough extra anions to take the electrons of the faces' cut bonds. The insulator was melted and quenched between the faces by the learned potential PET-MAD, with every mass set to 25 u, under restraints that keep the channel whole, its back bonds free of anions, the anions apart and the film unpolarised. Then r²SCAN relaxed it for up to about eight steps at one k-point, with the channel's inner planes held, and lined up the two sides by the potentials at their atoms. The insulator's edges are medians over 6 cells of the glass alone, which PET-MAD quenched and r²SCAN relaxed. They are from PBE0 with 1/ε∞ of exact exchange, in one snapshot of PET-MAD's zero-point and 300 K vibrations. The channel's edges are HSE06's at r²SCAN's lattice, with the valence edge raised as spin–orbit coupling raises r²SCAN's. The code is our DFT code, but for the channel's lattice and spin–orbit shift and the glass's ε∞, which are VASP's.", "check_against_measurements": {"summary": "This method failed its check, against internal photoemission from one group on 12 channels and photoemission from seven groups on silicon. Between channels, a change in the insulator's conduction edge over the channel's valence edge was 0.68 eV off (root mean square), where 0.5 was allowed and predicting no change gives 0.70. A change of insulator was 0.69 eV off for electrons, against 0.64, and 0.87 for holes, against 0.92. Without silica, both were about twice as far off as predicting no change. Against internal photoemission, the conduction edges of insulators other than silica lay 0.5 eV too low on silicon, on average, and 0.5 eV too high on germanium. Barriers for holes were 0.7 eV too high on average, and Al₂O₃'s and HfO₂'s on silicon 0.9 to 2.3 eV too high. Nine of the alloy channels weren't compared, SiGe among them. The channel's gap, which the barrier for electrons subtracts, is unchecked, as are the density, the permittivity and the bonds.", "properties": {}}, "caveats": ["The potential feels no long-range field, and it sets where the ions near the interface end up, and so the interface's dipole. Melting eight pairs again in r²SCAN moved their mean barriers by up to 0.7 eV, and the standard errors leave that out.", "A stack has a gap if r²SCAN gives it over 0.3 eV at its one k-point. The others are averaged in, and the mean is unsound if they are the majority.", "By our own rule, a cell is partly crystallised if its cations' strongest Bragg peak is over half a perfect crystal's. Glassy ones have 0.15 to 0.4 of it, and some lie between.", "The hybrid's gaps of these glasses can miss those of real films by about 2 eV either way. Silica's is 9.9 eV against a measured 8.9 (Afanas'ev and Stesmans, 2000)."], "against_photoemission": "In this design's mean, the insulator's conduction edge over the channel's valence edge is 0.17 eV below one group's measured value, and the barrier for holes is 1.37 eV above what follows from that group's gap of the insulator.", "this_stack": {"electron_barrier_ev": 2.712, "hole_barrier_ev": 4.022, "r2scan_gap_at_one_k_point_ev": 1.158}, "mean_of_all_stacks": {"electron_barrier_ev": 2.362, "hole_barrier_ev": 4.372, "percent_with_a_gap": 100.0}, "partly_crystallised": false, "strongest_bragg_peak_of_the_cations": 0.145, "mean_atom_of_the_channel_faces": {"bonds_to_insulator_anions": 2.062, "bonds_to_insulator_cations": 0.438, "bonds_along_the_face": 0.0, "share_with_under_four_bonds": 0.062}, "largest_force_left_ev_angstrom": 0.106, "quench_ps": 13.8, "structure_from_learned_potential": {"lattice_angstrom": [[12.272, 0.0, 0.0], [0.0, 12.272, 0.0], [0.0, 0.0, 33.014]], "sites_fractional": [["Ga", 0.0116, 0.0017, 0.4592], ["Ga", 0.2792, 0.2625, 0.4567], ["Ga", 0.0148, 0.5039, 0.4679], ["Ga", 0.2188, 0.7095, 0.4684], ["Ga", 0.5718, 0.0302, 0.4746], ["Ga", 0.7546, 0.2478, 0.4693], ["Ga", 0.4636, 0.4582, 0.4518], ["Ga", 0.8261, 0.7713, 0.4646], ["Sb", 0.1233, 0.3698, 0.4189], ["Sb", 0.3989, 0.113, 0.4217], ["Sb", 0.1427, 0.872, 0.4193], ["Sb", 0.3724, 0.6286, 0.4195], ["Sb", 0.6357, 0.3726, 0.4168], ["Sb", 0.8741, 0.1252, 0.4167], ["Sb", 0.6485, 0.8731, 0.4254], ["Sb", 0.8929, 0.6189, 0.4159], ["Ga", 0.9989, 0.2492, 0.3715], ["Ga", 0.2618, 0.0053, 0.3729], ["Ga", 0.0079, 0.7561, 0.3713], ["Ga", 0.2474, 0.499, 0.3723], ["Ga", 0.5026, 0.2488, 0.3719], ["Ga", 0.7507, 0.9985, 0.3717], ["Ga", 0.5081, 0.7569, 0.375], ["Ga", 0.7516, 0.5049, 0.3713], ["Sb", 0.125, 0.125, 0.3253], ["Sb", 0.375, 0.375, 0.3253], ["Sb", 0.125, 0.625, 0.3253], ["Sb", 0.375, 0.875, 0.3253], ["Sb", 0.625, 0.125, 0.3253], ["Sb", 0.875, 0.375, 0.3253], ["Sb", 0.625, 0.625, 0.3253], ["Sb", 0.875, 0.875, 0.3253], ["Ga", 0.0, 0.0, 0.2788], ["Ga", 0.25, 0.25, 0.2788], ["Ga", 0.0, 0.5, 0.2788], ["Ga", 0.25, 0.75, 0.2788], ["Ga", 0.5, 0.0, 0.2788], ["Ga", 0.75, 0.25, 0.2788], ["Ga", 0.5, 0.5, 0.2788], ["Ga", 0.75, 0.75, 0.2788], ["Sb", 0.125, 0.375, 0.2323], ["Sb", 0.375, 0.125, 0.2323], ["Sb", 0.125, 0.875, 0.2323], ["Sb", 0.375, 0.625, 0.2323], ["Sb", 0.625, 0.375, 0.2323], ["Sb", 0.875, 0.125, 0.2323], ["Sb", 0.625, 0.875, 0.2323], ["Sb", 0.875, 0.625, 0.2323], ["Ga", 0.0, 0.25, 0.1859], ["Ga", 0.25, 0.0, 0.1859], ["Ga", 0.0, 0.75, 0.1859], ["Ga", 0.25, 0.5, 0.1859], ["Ga", 0.5, 0.25, 0.1859], ["Ga", 0.75, 0.0, 0.1859], ["Ga", 0.5, 0.75, 0.1859], ["Ga", 0.75, 0.5, 0.1859], ["Sb", 0.125, 0.125, 0.1394], ["Sb", 0.375, 0.375, 0.1394], ["Sb", 0.125, 0.625, 0.1394], ["Sb", 0.375, 0.875, 0.1394], ["Sb", 0.625, 0.125, 0.1394], ["Sb", 0.875, 0.375, 0.1394], ["Sb", 0.625, 0.625, 0.1394], ["Sb", 0.875, 0.875, 0.1394], ["Ga", 0.9873, 0.0095, 0.094], ["Ga", 0.2483, 0.2537, 0.0929], ["Ga", 0.9844, 0.51, 0.0921], ["Ga", 0.2489, 0.7504, 0.0939], ["Ga", 0.4955, 0.0069, 0.0937], ["Ga", 0.7513, 0.254, 0.0911], ["Ga", 0.4985, 0.499, 0.0894], ["Ga", 0.744, 0.7537, 0.092], ["Sb", 0.1172, 0.3842, 0.0509], ["Sb", 0.382, 0.139, 0.0455], ["Sb", 0.1116, 0.8738, 0.0527], ["Sb", 0.3771, 0.6394, 0.044], ["Sb", 0.6271, 0.3777, 0.0395], ["Sb", 0.8852, 0.1431, 0.0456], ["Sb", 0.6253, 0.8891, 0.0479], ["Sb", 0.8539, 0.6295, 0.0398], ["Ga", 0.0145, 0.2911, 0.9883], ["Ga", 0.2515, 0.9945, 0.0145], ["Ga", 0.0048, 0.7447, 0.002], ["Ga", 0.2145, 0.5406, 0.0083], ["Ga", 0.5428, 0.215, 0.9939], ["Ga", 0.7412, 0.0298, 0.003], ["Ga", 0.468, 0.8079, 0.0036], ["Ga", 0.7208, 0.522, 0.9842], ["Al", 0.1295, 0.842, 0.8256], ["O", 0.4035, 0.4593, 0.6049], ["O", 0.9237, 0.6475, 0.819], ["Al", 0.2899, 0.7619, 0.572], ["O", 0.0689, 0.778, 0.8681], ["O", 0.3785, 0.7607, 0.7557], ["O", 0.2798, 0.2825, 0.584], ["Al", 0.2863, 0.2292, 0.865], ["O", 0.4762, 0.1569, 0.6996], ["O", 0.5195, 0.1549, 0.7892], ["O", 0.0499, 0.9401, 0.6404], ["O", 0.2119, 0.4494, 0.5464], ["O", 0.7058, 0.3501, 0.5139], ["Al", 0.9599, 0.0127, 0.6728], ["O", 0.9623, 0.1415, 0.8306], ["Al", 0.8689, 0.6432, 0.7183], ["O", 0.1485, 0.2402, 0.9618], ["Al", 0.9818, 0.2146, 0.6046], ["O", 0.6937, 0.3784, 0.868], ["O", 0.4523, 0.2341, 0.6308], ["O", 0.9347, 0.8786, 0.4793], ["O", 0.3841, 0.0399, 0.6308], ["Al", 0.4821, 0.8938, 0.8815], ["O", 0.7484, 0.7952, 0.9321], ["O", 0.0741, 0.7152, 0.644], ["O", 0.2589, 0.7159, 0.5223], ["O", 0.4992, 0.4562, 0.8992], ["O", 0.877, 0.2402, 0.506], ["O", 0.7996, 0.4943, 0.5659], ["O", 0.9823, 0.4206, 0.9539], ["O", 0.1709, 0.4641, 0.6345], ["Al", 0.9629, 0.959, 0.7587], ["Al", 0.771, 0.4525, 0.6766], ["O", 0.1962, 0.0904, 0.5841], ["O", 0.8169, 0.9718, 0.6785], ["O", 0.5912, 0.6093, 0.5791], ["O", 0.8928, 0.2374, 0.9575], ["Al", 0.1058, 0.8328, 0.6803], ["O", 0.3569, 0.1161, 0.8399], ["Al", 0.1479, 0.1667, 0.5404], ["Al", 0.6139, 0.1304, 0.9149], ["O", 0.5672, 0.7385, 0.7973], ["O", 0.646, 0.8302, 0.7197], ["O", 0.2668, 0.8916, 0.8175], ["Al", 0.0091, 0.2741, 0.8446], ["O", 0.087, 0.6181, 0.9886], ["O", 0.2312, 0.1173, 0.8935], ["Al", 0.896, 0.2024, 0.7809], ["Al", 0.4449, 0.6372, 0.7746], ["Al", 0.4841, 0.3466, 0.5986], ["O", 0.758, 0.4359, 0.9379], ["Al", 0.5442, 0.5079, 0.7037], ["O", 0.3423, 0.9175, 0.8959], ["Al", 0.1508, 0.341, 0.6718], ["Al", 0.8735, 0.1118, 0.929], ["Al", 0.9052, 0.2626, 0.6901], ["O", 0.9076, 0.3231, 0.8768], ["O", 0.383, 0.9945, 0.7514], ["Al", 0.6447, 0.7196, 0.7546], ["Al", 0.8415, 0.3675, 0.5369], ["O", 0.5424, 0.2461, 0.9372], ["O", 0.8563, 0.2723, 0.5831], ["Al", 0.5146, 0.1054, 0.6513], ["O", 0.0329, 0.3159, 0.7063], ["Al", 0.1741, 0.4301, 0.8374], ["O", 0.2019, 0.4696, 0.9563], ["Al", 0.7612, 0.6955, 0.6362], ["Al", 0.7263, 0.24, 0.8563], ["Al", 0.5658, 0.8454, 0.6759], ["O", 0.8752, 0.5143, 0.7016], ["O", 0.6043, 0.3833, 0.7894], ["Al", 0.2561, 0.3376, 0.9542], ["O", 0.4765, 0.9356, 0.8275], ["Al", 0.3833, 0.8899, 0.7863], ["Al", 0.4346, 0.1213, 0.7485], ["O", 0.4298, 0.8192, 0.6748], ["O", 0.923, 0.4803, 0.5111], ["O", 0.5906, 0.1867, 0.86], ["O", 0.2662, 0.5054, 0.8635], ["O", 0.7696, 0.2419, 0.8051], ["Al", 0.7159, 0.0201, 0.6439], ["O", 0.9431, 0.095, 0.7505], ["O", 0.6345, 0.1012, 0.9724], ["Al", 0.1004, 0.6584, 0.7566], ["O", 0.0109, 0.86, 0.5671], ["Al", 0.2796, 0.8902, 0.9432], ["Al", 0.1429, 0.1159, 0.9334], ["Al", 0.6901, 0.4595, 0.8249], ["O", 0.4132, 0.7752, 0.5994], ["O", 0.1252, 0.5961, 0.4868], ["O", 0.028, 0.6259, 0.5614], ["O", 0.6644, 0.4252, 0.7125], ["O", 0.0646, 0.2756, 0.557], ["O", 0.9882, 0.3251, 0.7916], ["Al", 0.6486, 0.4864, 0.9033], ["Al", 0.5651, 0.6729, 0.8433], ["Al", 0.3064, 0.4069, 0.7525], ["O", 0.4738, 0.3077, 0.5461], ["O", 0.5435, 0.0178, 0.8935], ["O", 0.6694, 0.1723, 0.5656], ["O", 0.1515, 0.2932, 0.8553], ["Al", 0.8849, 0.6037, 0.5482], ["O", 0.2325, 0.8824, 0.5915], ["O", 0.5949, 0.9801, 0.5245], ["O", 0.8238, 0.7421, 0.6818], ["Al", 0.7309, 0.3527, 0.7599], ["O", 0.2966, 0.6269, 0.6688], ["O", 0.02, 0.9243, 0.7112], ["Al", 0.4883, 0.2957, 0.7954], ["Al", 0.8581, 0.8787, 0.9291], ["O", 0.1217, 0.9768, 0.8529], ["O", 0.9742, 0.8039, 0.9501], ["O", 0.3839, 0.3547, 0.9775], ["O", 0.7416, 0.9667, 0.5977], ["O", 0.5853, 0.9795, 0.6617], ["Al", 0.6774, 0.5069, 0.5932], ["O", 0.3981, 0.3427, 0.8325], ["O", 0.1946, 0.0053, 0.961], ["O", 0.8435, 0.7347, 0.5209], ["Al", 0.7864, 0.8607, 0.7109], ["Al", 0.5027, 0.0829, 0.8393], ["Al", 0.8996, 0.7615, 0.7848], ["Al", 0.6232, 0.7381, 0.9307], ["Al", 0.9414, 0.5026, 0.8004], ["O", 0.0123, 0.1069, 0.9118], ["O", 0.9744, 0.714, 0.7413], ["Al", 0.9001, 0.8742, 0.5324], ["O", 0.6366, 0.5946, 0.9425], ["O", 0.8897, 0.9552, 0.8857], ["O", 0.8337, 0.0095, 0.5286], ["O", 0.2437, 0.8644, 0.6723], ["Al", 0.7003, 0.0309, 0.5542], ["O", 0.3245, 0.309, 0.9073], ["O", 0.5084, 0.5912, 0.6592], ["O", 0.6328, 0.7653, 0.638], ["O", 0.8282, 0.2714, 0.7349], ["Al", 0.0025, 0.7353, 0.5972], ["Al", 0.3423, 0.8947, 0.6341], ["O", 0.0449, 0.4932, 0.8393], ["O", 0.6626, 0.5736, 0.8562], ["Al", 0.4488, 0.3488, 0.9299], ["O", 0.2222, 0.6438, 0.5893], ["O", 0.1374, 0.6932, 0.8062], ["Al", 0.8753, 0.3568, 0.9263], ["O", 0.6306, 0.3697, 0.6026], ["O", 0.1718, 0.732, 0.7194], ["O", 0.7576, 0.1582, 0.9009], ["Al", 0.2659, 0.003, 0.8586], ["Al", 0.3, 0.1645, 0.6172], ["Al", 0.0496, 0.6406, 0.8495], ["Al", 0.0728, 0.5272, 0.9462], ["O", 0.8094, 0.3275, 0.6555], ["O", 0.6639, 0.155, 0.6433], ["O", 0.7801, 0.6827, 0.7597], ["O", 0.0496, 0.612, 0.9058], ["O", 0.5107, 0.797, 0.9525], ["Al", 0.5242, 0.6847, 0.6157], ["O", 0.4354, 0.4153, 0.6865], ["O", 0.8013, 0.4605, 0.7911], ["O", 0.5605, 0.6133, 0.7388], ["Al", 0.7288, 0.2574, 0.6125], ["O", 0.7276, 0.553, 0.6416], ["Al", 0.6038, 0.256, 0.5297], ["O", 0.391, 0.2834, 0.7496], ["Al", 0.1665, 0.5908, 0.5415], ["O", 0.3517, 0.8983, 0.9901], ["O", 0.0392, 0.5219, 0.7592], ["O", 0.3792, 0.5237, 0.7554], ["O", 0.8371, 0.9986, 0.9602], ["O", 0.3639, 0.3809, 0.4815], ["O", 0.0555, 0.0849, 0.5058], ["Al", 0.1789, 0.6092, 0.6384], ["O", 0.0807, 0.2922, 0.6288], ["O", 0.2668, 0.2404, 0.6657], ["Al", 0.3232, 0.342, 0.5353], ["Al", 0.0863, 0.3853, 0.7509], ["Al", 0.1565, 0.3662, 0.589], ["O", 0.1998, 0.3909, 0.7873], ["O", 0.2072, 0.4068, 0.7144], ["O", 0.4556, 0.5881, 0.8282], ["Al", 0.928, 0.122, 0.5318], ["Al", 0.9947, 0.031, 0.8643], ["O", 0.2033, 0.776, 0.9411], ["O", 0.8623, 0.6978, 0.5983], ["O", 0.9892, 0.085, 0.5796], ["Al", 0.0816, 0.7512, 0.9191], ["O", 0.2518, 0.2258, 0.5101], ["O", 0.8372, 0.8836, 0.7593], ["Al", 0.313, 0.7577, 0.703], ["Al", 0.103, 0.9705, 0.5918], ["O", 0.5564, 0.7673, 0.8816], ["O", 0.6181, 0.1767, 0.4833], ["Al", 0.401, 0.4756, 0.8567], ["Al", 0.3839, 0.5189, 0.6515], ["O", 0.0058, 0.8709, 0.7976], ["Al", 0.3996, 0.2749, 0.6856], ["O", 0.9377, 0.1498, 0.657]]}, "structure_after_r2scan": {"lattice_angstrom": [[12.272, 0.0, 0.0], [0.0, 12.272, 0.0], [0.0, 0.0, 33.014]], "sites_fractional": [["Ga", 0.0062, 0.9914, 0.4582], ["Ga", 0.276, 0.2566, 0.4553], ["Ga", 0.0102, 0.4954, 0.4678], ["Ga", 0.2158, 0.6989, 0.4685], ["Ga", 0.5641, 0.0236, 0.4734], ["Ga", 0.75, 0.2402, 0.469], ["Ga", 0.4608, 0.4534, 0.4531], ["Ga", 0.8204, 0.7624, 0.4637], ["Sb", 0.1211, 0.3646, 0.4186], ["Sb", 0.3973, 0.1096, 0.4209], ["Sb", 0.1426, 0.8658, 0.4203], ["Sb", 0.3703, 0.6227, 0.4194], ["Sb", 0.6343, 0.37, 0.4175], ["Sb", 0.8721, 0.12, 0.4168], ["Sb", 0.6471, 0.8692, 0.4251], ["Sb", 0.8927, 0.6138, 0.4153], ["Ga", 0.9958, 0.2453, 0.3711], ["Ga", 0.2585, 0.0016, 0.3728], ["Ga", 0.007, 0.7546, 0.3715], ["Ga", 0.2446, 0.4956, 0.372], ["Ga", 0.5016, 0.2476, 0.3718], ["Ga", 0.7485, 0.9954, 0.3714], ["Ga", 0.5066, 0.7547, 0.3749], ["Ga", 0.7493, 0.503, 0.3712], ["Sb", 0.125, 0.125, 0.3253], ["Sb", 0.375, 0.375, 0.3253], ["Sb", 0.125, 0.625, 0.3253], ["Sb", 0.375, 0.875, 0.3253], ["Sb", 0.625, 0.125, 0.3253], ["Sb", 0.875, 0.375, 0.3253], ["Sb", 0.625, 0.625, 0.3253], ["Sb", 0.875, 0.875, 0.3253], ["Ga", 0.0, 0.0, 0.2788], ["Ga", 0.25, 0.25, 0.2788], ["Ga", 0.0, 0.5, 0.2788], ["Ga", 0.25, 0.75, 0.2788], ["Ga", 0.5, 0.0, 0.2788], ["Ga", 0.75, 0.25, 0.2788], ["Ga", 0.5, 0.5, 0.2788], ["Ga", 0.75, 0.75, 0.2788], ["Sb", 0.125, 0.375, 0.2323], ["Sb", 0.375, 0.125, 0.2323], ["Sb", 0.125, 0.875, 0.2323], ["Sb", 0.375, 0.625, 0.2323], ["Sb", 0.625, 0.375, 0.2323], ["Sb", 0.875, 0.125, 0.2323], ["Sb", 0.625, 0.875, 0.2323], ["Sb", 0.875, 0.625, 0.2323], ["Ga", 0.0, 0.25, 0.1859], ["Ga", 0.25, 0.0, 0.1859], ["Ga", 0.0, 0.75, 0.1859], ["Ga", 0.25, 0.5, 0.1859], ["Ga", 0.5, 0.25, 0.1859], ["Ga", 0.75, 0.0, 0.1859], ["Ga", 0.5, 0.75, 0.1859], ["Ga", 0.75, 0.5, 0.1859], ["Sb", 0.125, 0.125, 0.1394], ["Sb", 0.375, 0.375, 0.1394], ["Sb", 0.125, 0.625, 0.1394], ["Sb", 0.375, 0.875, 0.1394], ["Sb", 0.625, 0.125, 0.1394], ["Sb", 0.875, 0.375, 0.1394], ["Sb", 0.625, 0.625, 0.1394], ["Sb", 0.875, 0.875, 0.1394], ["Ga", 0.9893, 0.0082, 0.094], ["Ga", 0.2487, 0.2545, 0.0928], ["Ga", 0.9849, 0.5089, 0.0918], ["Ga", 0.2492, 0.7496, 0.0936], ["Ga", 0.4959, 0.0065, 0.0938], ["Ga", 0.7508, 0.256, 0.0911], ["Ga", 0.4978, 0.4984, 0.0891], ["Ga", 0.7437, 0.7532, 0.0921], ["Sb", 0.1161, 0.3816, 0.0504], ["Sb", 0.3819, 0.1372, 0.0453], ["Sb", 0.1116, 0.8727, 0.0518], ["Sb", 0.3755, 0.6368, 0.0432], ["Sb", 0.6251, 0.375, 0.039], ["Sb", 0.8845, 0.142, 0.0455], ["Sb", 0.6256, 0.8882, 0.048], ["Sb", 0.8529, 0.6279, 0.0398], ["Ga", 0.0099, 0.2822, 0.989], ["Ga", 0.2538, 0.9916, 0.014], ["Ga", 0.0044, 0.7424, 0.0017], ["Ga", 0.2123, 0.538, 0.0082], ["Ga", 0.5423, 0.2097, 0.9945], ["Ga", 0.741, 0.0271, 0.003], ["Ga", 0.4685, 0.8044, 0.0039], ["Ga", 0.7213, 0.5171, 0.9845], ["Al", 0.1274, 0.8371, 0.8251], ["O", 0.3955, 0.4452, 0.6038], ["O", 0.9225, 0.6404, 0.8181], ["Al", 0.2841, 0.7498, 0.5719], ["O", 0.0654, 0.7728, 0.8677], ["O", 0.3737, 0.75, 0.7557], ["O", 0.2716, 0.2686, 0.5817], ["Al", 0.2915, 0.2272, 0.8641], ["O", 0.4639, 0.1484, 0.6976], ["O", 0.5256, 0.1415, 0.7887], ["O", 0.0452, 0.9315, 0.6391], ["O", 0.2053, 0.4398, 0.5459], ["O", 0.7001, 0.341, 0.5136], ["Al", 0.9549, 0.0054, 0.6707], ["O", 0.9678, 0.1427, 0.8315], ["Al", 0.8612, 0.6349, 0.7191], ["O", 0.148, 0.2363, 0.963], ["Al", 0.9735, 0.2079, 0.6031], ["O", 0.6968, 0.3715, 0.8695], ["O", 0.4466, 0.2205, 0.6272], ["O", 0.9285, 0.8692, 0.4785], ["O", 0.3781, 0.0273, 0.6285], ["Al", 0.4811, 0.8868, 0.8807], ["O", 0.7491, 0.7912, 0.9283], ["O", 0.0667, 0.7055, 0.6438], ["O", 0.2545, 0.7038, 0.5224], ["O", 0.4997, 0.4507, 0.9003], ["O", 0.8698, 0.2296, 0.5066], ["O", 0.7909, 0.4869, 0.5649], ["O", 0.9779, 0.4159, 0.957], ["O", 0.1728, 0.4529, 0.6349], ["Al", 0.9608, 0.9546, 0.758], ["Al", 0.7542, 0.4435, 0.6782], ["O", 0.1875, 0.0774, 0.5811], ["O", 0.8124, 0.9633, 0.6765], ["O", 0.5802, 0.5975, 0.5801], ["O", 0.8903, 0.2291, 0.9567], ["Al", 0.1004, 0.8257, 0.6796], ["O", 0.3589, 0.1097, 0.8395], ["Al", 0.141, 0.1577, 0.5381], ["Al", 0.6104, 0.125, 0.9149], ["O", 0.5639, 0.731, 0.7974], ["O", 0.6435, 0.8285, 0.72], ["O", 0.2648, 0.8859, 0.8172], ["Al", 0.0142, 0.2756, 0.8446], ["O", 0.0846, 0.615, 0.9887], ["O", 0.2311, 0.1153, 0.8922], ["Al", 0.8959, 0.1997, 0.7817], ["Al", 0.4501, 0.6307, 0.773], ["Al", 0.4792, 0.3362, 0.5965], ["O", 0.7564, 0.4286, 0.9394], ["Al", 0.521, 0.497, 0.7091], ["O", 0.3422, 0.9135, 0.8957], ["Al", 0.1446, 0.3284, 0.6704], ["Al", 0.8728, 0.1025, 0.9268], ["Al", 0.8989, 0.2577, 0.6902], ["O", 0.9189, 0.3263, 0.8783], ["O", 0.3822, 0.99, 0.7519], ["Al", 0.6435, 0.7183, 0.7547], ["Al", 0.8346, 0.359, 0.537], ["O", 0.5395, 0.2405, 0.9381], ["O", 0.8484, 0.2694, 0.5839], ["Al", 0.508, 0.0929, 0.6498], ["O", 0.0279, 0.3122, 0.7056], ["Al", 0.1797, 0.4307, 0.836], ["O", 0.198, 0.466, 0.9567], ["Al", 0.7544, 0.6848, 0.6367], ["Al", 0.7194, 0.2324, 0.8561], ["Al", 0.5601, 0.8355, 0.6767], ["O", 0.8576, 0.5043, 0.7043], ["O", 0.604, 0.3729, 0.7929], ["Al", 0.2539, 0.3349, 0.9551], ["O", 0.4751, 0.9262, 0.8272], ["Al", 0.3805, 0.8831, 0.7857], ["Al", 0.4324, 0.1186, 0.7486], ["O", 0.4244, 0.8086, 0.6755], ["O", 0.9169, 0.4712, 0.5107], ["O", 0.5832, 0.1835, 0.8598], ["O", 0.2698, 0.5025, 0.8645], ["O", 0.7709, 0.2338, 0.8068], ["Al", 0.7089, 0.01, 0.6427], ["O", 0.9424, 0.0912, 0.7523], ["O", 0.6322, 0.0957, 0.9729], ["Al", 0.0957, 0.6535, 0.7561], ["O", 0.0033, 0.8499, 0.5663], ["Al", 0.279, 0.8865, 0.9428], ["Al", 0.1458, 0.1145, 0.933], ["Al", 0.692, 0.4519, 0.8261], ["O", 0.4052, 0.7624, 0.6006], ["O", 0.1191, 0.5888, 0.4869], ["O", 0.0207, 0.616, 0.5614], ["O", 0.6484, 0.4147, 0.7146], ["O", 0.0585, 0.2652, 0.5559], ["O", 0.9908, 0.3241, 0.7911], ["Al", 0.6491, 0.4799, 0.9042], ["Al", 0.5629, 0.6638, 0.843], ["Al", 0.315, 0.3934, 0.7495], ["O", 0.4681, 0.2964, 0.5445], ["O", 0.5464, 0.0096, 0.8925], ["O", 0.6647, 0.1625, 0.5647], ["O", 0.1579, 0.2923, 0.8524], ["Al", 0.8778, 0.5943, 0.5474], ["O", 0.2259, 0.8707, 0.5906], ["O", 0.5851, 0.9726, 0.5233], ["O", 0.8171, 0.733, 0.6821], ["Al", 0.7256, 0.3483, 0.7599], ["O", 0.2878, 0.6152, 0.6695], ["O", 0.0154, 0.9197, 0.7099], ["Al", 0.4907, 0.2807, 0.7996], ["Al", 0.8576, 0.8762, 0.9286], ["O", 0.121, 0.9705, 0.8534], ["O", 0.9727, 0.8, 0.9495], ["O", 0.3817, 0.3538, 0.9786], ["O", 0.7307, 0.9547, 0.5965], ["O", 0.579, 0.9688, 0.661], ["Al", 0.6702, 0.4977, 0.5931], ["O", 0.3985, 0.3323, 0.836], ["O", 0.1975, 0.0035, 0.9607], ["O", 0.8368, 0.7249, 0.5202], ["Al", 0.7839, 0.8549, 0.7101], ["Al", 0.5033, 0.0724, 0.8382], ["Al", 0.8974, 0.756, 0.7842], ["Al", 0.6239, 0.733, 0.9297], ["Al", 0.9426, 0.493, 0.7991], ["O", 0.0152, 0.105, 0.9125], ["O", 0.9692, 0.7065, 0.7405], ["Al", 0.8927, 0.8634, 0.5313], ["O", 0.6384, 0.5905, 0.9429], ["O", 0.8882, 0.9642, 0.8875], ["O", 0.8253, 0.9977, 0.5276], ["O", 0.2384, 0.8549, 0.671], ["Al", 0.6917, 0.0205, 0.5531], ["O", 0.3227, 0.3029, 0.9089], ["O", 0.4946, 0.5741, 0.6604], ["O", 0.6243, 0.7509, 0.6397], ["O", 0.8249, 0.2669, 0.736], ["Al", 0.9946, 0.7255, 0.5969], ["Al", 0.3372, 0.8821, 0.633], ["O", 0.0484, 0.4896, 0.8379], ["O", 0.6614, 0.5665, 0.8571], ["Al", 0.4467, 0.3445, 0.931], ["O", 0.2144, 0.6331, 0.5895], ["O", 0.1347, 0.6886, 0.8057], ["Al", 0.8753, 0.351, 0.9268], ["O", 0.6238, 0.36, 0.602], ["O", 0.1665, 0.727, 0.7192], ["O", 0.7535, 0.1533, 0.9007], ["Al", 0.2655, 0.9991, 0.8581], ["Al", 0.2909, 0.1478, 0.6133], ["Al", 0.0468, 0.6354, 0.8487], ["Al", 0.0683, 0.5218, 0.9466], ["O", 0.7969, 0.3189, 0.6571], ["O", 0.6567, 0.1447, 0.6425], ["O", 0.7771, 0.6797, 0.761], ["O", 0.0465, 0.606, 0.9058], ["O", 0.5172, 0.7958, 0.9537], ["Al", 0.5148, 0.67, 0.618], ["O", 0.4186, 0.3956, 0.6853], ["O", 0.8006, 0.4531, 0.7916], ["O", 0.5631, 0.6152, 0.7361], ["Al", 0.722, 0.2495, 0.6129], ["O", 0.7211, 0.5428, 0.6412], ["Al", 0.5991, 0.2456, 0.5286], ["O", 0.3914, 0.2689, 0.7563], ["Al", 0.16, 0.5814, 0.5414], ["O", 0.3515, 0.8929, 0.99], ["O", 0.0382, 0.5162, 0.7571], ["O", 0.4048, 0.5053, 0.7493], ["O", 0.8367, 0.9935, 0.961], ["O", 0.358, 0.3752, 0.481], ["O", 0.0482, 0.0734, 0.5053], ["Al", 0.1715, 0.5993, 0.6386], ["O", 0.0696, 0.2888, 0.6274], ["O", 0.2554, 0.2226, 0.6613], ["Al", 0.3171, 0.3321, 0.534], ["Al", 0.09, 0.381, 0.7496], ["Al", 0.1509, 0.3555, 0.5878], ["O", 0.2081, 0.4021, 0.7853], ["O", 0.2095, 0.3849, 0.7136], ["O", 0.4566, 0.5759, 0.826], ["Al", 0.9201, 0.1095, 0.5308], ["Al", 0.9981, 0.0325, 0.8646], ["O", 0.2007, 0.7733, 0.9409], ["O", 0.8545, 0.6891, 0.5983], ["O", 0.9781, 0.0771, 0.5793], ["Al", 0.0799, 0.7454, 0.9186], ["O", 0.2455, 0.2167, 0.508], ["O", 0.8359, 0.8788, 0.7583], ["Al", 0.3069, 0.7487, 0.7024], ["Al", 0.0971, 0.958, 0.5901], ["O", 0.551, 0.7575, 0.8816], ["O", 0.6137, 0.1683, 0.4821], ["Al", 0.403, 0.4683, 0.8574], ["Al", 0.3708, 0.5027, 0.6506], ["O", 0.0043, 0.8654, 0.7967], ["Al", 0.3891, 0.2586, 0.6773], ["O", 0.9322, 0.144, 0.6571]]}, "definitions": "The barrier for holes is the channel's valence edge less the insulator's, and that for electrons is the insulator's conduction edge less the channel's. By our own rule, the glass's valence edge passes over one filled level for every 20 anions, which in oxides usually puts it 0.2 to 0.7 eV under the highest, and with nitrogen can put it further. Its conduction edge passes over up to as many empty levels that are spread over fewer than ten atoms.", "run_times": ["r²SCAN and HSE06 on the channel's crystal in our DFT code (8 atoms): 64 s on 16 vCPUs (AMD EPYC).", "melt, quench and vibrations of the glass with PET-MAD, 6 runs (125 atoms): 1,840 to 2,189 s each on 4 vCPUs (Intel Xeon).", "r²SCAN relaxation of the glass in our DFT code, 6 runs (125 atoms): 111 to 282 s each on 16 vCPUs (AMD EPYC, Intel Xeon).", "levels of the glass in our DFT code, once with HSE06 and twice with dielectric-dependent PBE0, 6 runs (125 atoms): 141 to 354 s each on 16 vCPUs (AMD EPYC, Intel Xeon).", "melt and quench of the insulator on the channel with PET-MAD, 10 runs (285 atoms): 723 to 1,754 s each on 16 vCPUs (AMD EPYC, Intel Xeon).", "r²SCAN relaxation of the stack in our DFT code, 10 runs (285 atoms): 217 to 1,145 s each on 16 vCPUs (AMD EPYC, Intel Xeon)."]}